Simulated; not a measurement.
{"material": "amorphous SiO₂/largely crystalline HfO₂ with an oxide layer of 50% Dy and 50% La", "family": "dipole layers between amorphous silica and largely crystalline hafnia", "design": {"dopant": "La", "codopant": "Dy", "share": 50}, "added_cations_1e14_per_cm2": {"Dy": 3.63, "La": 3.63}, "method": "Learned potentials made this structure. NEP89 quenched the two films, and PET-MAD relaxed them, and then, with every mass set to 25 u, melted the middle of the stack at 5000 K, held it at 3200 K for 4.5 ps, cooled it to 1400 K in 9 ps and then to 100 K, and relaxed it. r²SCAN in our DFT code at 500 eV (PAW, Γ point, dipole correction) then relaxed it for up to 12 steps, towards 0.12 eV/Å. Atoms tagged 0 stayed where the potentials put them, and those tagged 2 moved as one body. The undoped stacks' and crystalline oxides' values were calculated beforehand in our DFT code, with the same PAW files. A threshold shift is the vacuum step of a blank, which is the same stack with a layer of HfO₂, less this stack's. The learned potential is poor for open 4f shells, so it melted Y in place of Dy, and only the DFT relaxation tells the two apart. There Dy is trivalent, with its 4f electrons held in the core, so their levels are left out of the gap.", "check_against_measurements": "This method missed its check: for six elements, differences between mean shifts were 0.32 V off, where 0.25 was allowed and predicting no change gives 0.44. That supports a large change's direction, and not its size. The other quantities are unchecked. Measured with Dy alone, in other stacks: about −0.25 V from a 1 nm cap, of which an unknown share reached the interface (Van Elshocht et al., Journal of Vacuum Science and Technology B 27, 209, 2009).", "limits": "There is no silicon channel, gate metal or fixed charge, and the layer was put at the interface by hand. The potentials have no explicit long-range electrostatics. PET-MAD's energies favour large dipoles more than r²SCAN's do, so it probably exaggerates differences between layers. The slab's free faces can set its gap. The melt's height is fixed by an assumed volume for each oxide, which the added thickness mostly repeats.", "note": "This is one small glass. Its step scatters from glass to glass by 0.6 to 1.2 V, depending on the layer, so only the mean of many is a prediction. A state's shares are as our DFT code divides it among the atoms, and another division would give other shares.", "caution": "Some of these results are doubtful; see the notes after them.", "zero_of_the_shifts": "The blank only adds HfO₂ to HfO₂, which should shift nothing, yet its vacuum step lies 0.26 ± 0.05 V from that of the stack with no layer, for an unknown cause. So the zero of these shifts is unsure by about that much, and those from the blank were mostly more negative than the measured ones.", "threshold_shift_of_all_cells_V": {"mean": -0.479, "standard_error": 0.073, "cells": 128, "mean_from_the_stack_with_no_layer": -0.215}, "r2SCAN": {"vacuum_step_hafnia_less_silica_eV": -2.004, "slab_gap_eV": 4.132, "highest_filled_state_shares": {"Si": 0.01, "O": 0.95, "Hf": 0.02, "La": 0.02, "Dy": 0.01}, "lowest_empty_state_shares": {"Si": 0.0, "O": 0.4, "Hf": 0.6, "La": 0.0, "Dy": 0.0}, "threshold_shift_V": 1.152, "largest_force_left_eV_per_angstrom": 0.352, "dopants": {"Dy": {"effective_coordination_number": 5.21, "oxygen_bond_angstrom": 2.221, "share_of_its_oxygens_on_Si": 0.63, "share_of_its_oxygens_on_Hf": 0.37}, "La": {"effective_coordination_number": 5.43, "oxygen_bond_angstrom": 2.434, "share_of_its_oxygens_on_Si": 0.5, "share_of_its_oxygens_on_Hf": 0.55}}, "Si_O_Si_bridges": 39, "oxygens_on_one_Si": 18, "O_O_bonds": 0}, "structure_from_the_learned_potentials": {"cell_angstrom": [10.5, 10.5, 29.0], "elements": "Si O Si O O O O O O Si O O O O Si Si O Si O Si O O O O Si O Si Si O O Si O O Si Si Si O O O Si O Si O O O Si Si Si Si O O O O O O O O O O O Si Si O O Si O O Si O O O O O O O Hf Hf O O Hf O O O Hf O O Hf O Hf O O Hf O Hf O O Hf Hf O O Hf O O Hf O O O O Hf Hf Hf O O O O O Hf O Hf O O O O O O O O Hf Hf O O O Hf Hf Hf O O O O O O Hf Hf O La O O O La La O Dy O Dy Dy O O O O O O Dy O La", "tags": "00010100001101010001111001111001111101100101001000011001000111011110001111212111112121212121211111221211212122221112212222211211122122121222122211111111111111111111", "positions_angstrom": [[9.522, 5.212, 6.257], [1.116, 10.161, 7.468], [8.882, 2.516, 6.25], [1.942, 8.675, 10.585], [2.77, 6.05, 5.425], [1.302, 0.68, 16.62], [8.828, 3.955, 5.473], [6.67, 3.954, 8.823], [2.35, 8.626, 5.542], [1.227, 9.735, 5.878], [7.26, 8.481, 12.36], [7.966, 3.852, 15.802], [7.623, 1.512, 5.983], [6.147, 5.184, 14.234], [9.323, 7.994, 6.197], [3.248, 4.463, 9.017], [2.025, 3.406, 5.162], [4.542, 7.228, 8.708], [2.175, 1.933, 7.213], [3.331, 9.55, 10.332], [8.811, 6.798, 14.166], [0.686, 1.899, 9.235], [4.025, 10.239, 11.611], [5.944, 7.46, 7.889], [6.15, 8.318, 6.509], [4.402, 8.457, 9.755], [9.311, 5.776, 12.972], [8.433, 7.969, 11.373], [2.843, 0.263, 9.304], [8.635, 5.38, 7.625], [1.447, 2.0, 5.756], [8.2, 8.347, 9.796], [6.086, 2.144, 10.759], [6.372, 8.058, 16.962], [7.338, 3.955, 14.279], [0.45, 3.309, 10.07], [1.71, 0.561, 5.035], [4.195, 3.185, 9.38], [0.054, 0.071, 14.438], [3.375, 7.465, 5.993], [9.518, 6.581, 5.414], [1.554, 0.024, 13.747], [7.717, 8.217, 6.089], [4.168, 5.792, 9.397], [3.365, 7.484, 7.618], [2.111, 4.739, 6.138], [0.564, 9.386, 11.061], [8.258, 4.146, 8.6], [6.875, 0.624, 7.149], [3.033, 4.495, 7.434], [9.944, 7.774, 7.703], [5.254, 8.243, 15.833], [0.604, 2.99, 11.633], [5.924, 9.937, 6.601], [8.842, 2.826, 7.848], [10.252, 9.859, 9.688], [4.935, 7.755, 5.538], [0.576, 4.932, 6.637], [10.242, 9.147, 5.508], [0.381, 5.638, 13.042], [9.106, 9.181, 8.714], [5.75, 2.662, 9.29], [5.98, 1.523, 8.142], [8.58, 6.353, 11.615], [4.487, 4.81, 14.617], [9.472, 4.063, 9.792], [7.742, 7.802, 16.18], [1.67, 0.915, 8.365], [10.326, 1.927, 5.878], [8.086, 10.448, 7.994], [1.785, 4.307, 9.727], [2.275, 9.188, 14.502], [9.987, 1.327, 18.39], [10.317, 3.922, 18.035], [1.27, 4.784, 23.961], [3.033, 7.968, 15.903], [8.275, 6.23, 22.431], [8.272, 1.277, 20.286], [4.743, 9.016, 19.914], [9.988, 7.903, 19.757], [6.243, 3.905, 18.117], [2.981, 1.265, 18.434], [6.518, 2.394, 21.955], [10.013, 2.732, 19.846], [1.263, 2.341, 23.898], [6.139, 6.772, 18.013], [3.018, 3.637, 23.537], [1.344, 6.488, 20.263], [6.52, 3.644, 23.541], [1.288, 7.26, 16.213], [4.773, 10.035, 23.957], [2.976, 2.641, 19.915], [10.017, 7.636, 21.94], [3.038, 7.88, 19.728], [8.268, 3.77, 19.802], [1.246, 1.27, 20.264], [8.3, 0.115, 18.507], [4.678, 0.09, 18.477], [6.523, 10.364, 22.144], [8.276, 10.042, 23.955], [6.522, 2.702, 19.899], [3.023, 5.108, 22.145], [4.58, 3.8, 15.892], [6.538, 7.875, 19.905], [10.019, 10.363, 22.134], [3.111, 9.137, 17.836], [3.018, 2.387, 21.949], [2.58, 1.289, 13.944], [4.773, 0.978, 22.435], [10.023, 8.89, 23.523], [1.27, 0.975, 22.422], [10.012, 2.39, 21.944], [4.818, 6.449, 20.238], [10.182, 6.558, 18.306], [8.164, 6.563, 20.18], [8.271, 2.348, 23.907], [4.773, 6.226, 22.434], [4.718, 1.258, 20.279], [3.024, 8.889, 23.527], [6.533, 7.642, 21.949], [3.026, 7.635, 21.945], [3.025, 10.36, 22.137], [4.767, 4.787, 23.965], [9.97, 9.299, 18.07], [8.11, 0.717, 16.553], [1.272, 7.594, 23.893], [6.476, 9.257, 18.055], [1.292, 5.243, 18.62], [1.2, 0.064, 18.496], [8.282, 7.598, 23.906], [6.522, 5.114, 22.152], [1.318, 8.982, 19.857], [8.271, 0.982, 22.429], [1.272, 6.221, 22.427], [4.661, 5.117, 18.618], [4.766, 2.344, 23.911], [4.72, 3.809, 20.146], [4.778, 7.594, 23.904], [8.272, 4.792, 23.962], [10.022, 5.108, 22.141], [1.262, 3.848, 20.131], [6.528, 8.892, 23.533], [10.018, 3.638, 23.533], [1.274, 10.035, 23.948], [9.999, 1.988, 15.865], [2.98, 3.948, 18.222], [9.918, 8.529, 11.837], [8.221, 9.057, 19.92], [8.322, 5.203, 17.889], [10.09, 8.48, 15.529], [3.842, 4.028, 13.354], [1.59, 3.906, 13.231], [6.478, 1.263, 18.49], [2.901, 2.131, 16.158], [6.723, 7.423, 14.092], [3.814, 6.26, 14.936], [1.146, 10.44, 12.156], [6.565, 2.55, 14.088], [8.521, 4.34, 13.267], [1.249, 3.325, 15.292], [4.718, 0.834, 16.541], [6.375, 2.195, 16.4], [3.083, 6.482, 18.216], [4.772, 1.658, 12.453]]}, "structure_after_r2SCAN": {"cell_angstrom": [10.5, 10.5, 29.0], "elements": "Si O Si O O O O O O Si O O O O Si Si O Si O Si O O O O Si O Si Si O O Si O O Si Si Si O O O Si O Si O O O Si Si Si Si O O O O O O O O O O O Si Si O O Si O O Si O O O O O O O Hf Hf O O Hf O O O Hf O O Hf O Hf O O Hf O Hf O O Hf Hf O O Hf O O Hf O O O O Hf Hf Hf O O O O O Hf O Hf O O O O O O O O Hf Hf O O O Hf Hf Hf O O O O O O Hf Hf O La O O O La La O Dy O Dy Dy O O O O O O Dy O La", "tags": "00010100001101010001111001111001111101100101001000011001000111011110001111212111112121212121211111221211212122221112212222211211122122121222122211111111111111111111", "positions_angstrom": [[9.522, 5.212, 6.257], [1.116, 10.161, 7.468], [8.882, 2.516, 6.25], [1.829, 8.552, 10.498], [2.77, 6.05, 5.425], [0.63, 0.944, 16.153], [8.828, 3.955, 5.473], [6.67, 3.954, 8.823], [2.35, 8.626, 5.542], [1.227, 9.735, 5.878], [7.166, 8.892, 12.22], [7.349, 3.956, 15.313], [7.623, 1.512, 5.983], [5.596, 5.351, 13.794], [9.323, 7.994, 6.197], [3.239, 4.47, 9.016], [2.025, 3.406, 5.162], [4.542, 7.228, 8.708], [2.175, 1.933, 7.213], [3.213, 9.454, 10.345], [8.172, 6.68, 14.013], [0.678, 1.9, 9.215], [3.811, 10.095, 11.682], [5.944, 7.46, 7.889], [6.15, 8.318, 6.509], [4.358, 8.425, 9.784], [8.656, 5.816, 12.694], [8.168, 8.142, 11.208], [2.8, 0.251, 9.362], [8.635, 5.38, 7.625], [1.447, 2.0, 5.756], [8.023, 8.418, 9.624], [6.002, 2.066, 10.734], [5.711, 8.317, 16.448], [6.715, 4.052, 13.807], [0.42, 3.308, 10.031], [1.71, 0.561, 5.035], [4.174, 3.178, 9.399], [-0.541, 0.023, 14.083], [3.375, 7.465, 5.993], [9.518, 6.581, 5.414], [1.037, -0.025, 13.597], [7.717, 8.217, 6.089], [4.163, 5.79, 9.4], [3.365, 7.484, 7.618], [2.111, 4.739, 6.138], [0.417, 9.247, 10.925], [8.258, 4.146, 8.6], [6.875, 0.624, 7.149], [3.033, 4.495, 7.434], [9.944, 7.774, 7.703], [4.544, 8.295, 15.351], [0.541, 2.988, 11.592], [5.924, 9.937, 6.601], [8.842, 2.826, 7.848], [10.187, 9.832, 9.586], [4.935, 7.755, 5.538], [0.576, 4.932, 6.637], [10.242, 9.147, 5.508], [-0.284, 5.824, 12.626], [9.051, 9.179, 8.625], [5.755, 2.654, 9.288], [5.98, 1.523, 8.142], [7.844, 6.544, 11.462], [3.985, 4.898, 14.151], [9.458, 4.087, 9.783], [7.075, 8.216, 15.62], [1.67, 0.915, 8.365], [10.326, 1.927, 5.878], [8.086, 10.448, 7.994], [1.775, 4.303, 9.73], [1.52, 9.061, 14.388], [9.319, 1.658, 17.861], [9.665, 4.29, 17.452], [0.583, 5.12, 23.417], [2.454, 7.813, 15.646], [7.588, 6.565, 21.887], [7.597, 1.596, 19.77], [4.083, 9.317, 19.449], [9.297, 8.213, 19.222], [5.572, 4.157, 17.601], [2.321, 1.629, 17.932], [5.831, 2.729, 21.411], [9.38, 3.091, 19.291], [0.576, 2.676, 23.354], [5.581, 7.019, 17.494], [2.332, 3.972, 22.993], [0.692, 6.801, 19.562], [5.833, 3.979, 22.997], [0.726, 6.874, 15.96], [4.086, 10.37, 23.414], [2.265, 3.045, 19.378], [9.33, 7.972, 21.396], [2.357, 8.217, 19.218], [7.609, 4.075, 19.238], [0.568, 1.615, 19.748], [7.663, 0.433, 17.988], [3.999, 0.379, 18.03], [5.836, 10.699, 21.6], [7.589, 10.377, 23.411], [5.865, 2.988, 19.365], [2.336, 5.443, 21.602], [4.008, 3.912, 15.425], [5.876, 8.163, 19.37], [9.332, 10.698, 21.59], [2.332, 9.472, 17.462], [2.331, 2.722, 21.406], [2.101, 1.177, 13.801], [4.086, 1.313, 21.891], [9.336, 9.226, 22.98], [0.584, 1.31, 21.879], [9.325, 2.726, 21.4], [4.153, 6.759, 19.724], [9.365, 6.954, 17.68], [7.499, 6.877, 19.694], [7.584, 2.684, 23.363], [4.086, 6.561, 21.89], [4.053, 1.58, 19.768], [2.337, 9.224, 22.984], [5.846, 7.977, 21.405], [2.339, 7.97, 21.401], [2.338, 10.695, 21.593], [4.08, 5.122, 23.422], [9.346, 9.603, 17.549], [7.461, 0.959, 16.048], [0.585, 7.929, 23.349], [5.751, 9.516, 17.531], [0.591, 5.668, 17.803], [0.555, 0.372, 18.027], [7.596, 7.933, 23.362], [5.835, 5.45, 21.608], [0.606, 9.312, 19.428], [7.584, 1.317, 21.885], [0.585, 6.556, 21.883], [4.044, 5.406, 18.117], [4.079, 2.679, 23.367], [4.051, 4.118, 19.644], [4.091, 7.93, 23.36], [7.585, 5.127, 23.418], [9.335, 5.444, 21.597], [0.584, 4.194, 19.526], [5.841, 9.227, 22.99], [9.331, 3.973, 22.989], [0.587, 10.37, 23.404], [9.37, 2.105, 15.22], [2.332, 4.374, 17.684], [9.745, 8.363, 11.627], [7.547, 9.367, 19.365], [7.632, 5.427, 17.298], [9.533, 8.45, 15.248], [3.389, 4.133, 12.863], [1.178, 4.383, 12.992], [5.824, 1.514, 18.007], [2.293, 2.29, 15.7], [6.221, 7.636, 13.603], [3.121, 6.243, 14.463], [0.893, 10.358, 11.975], [5.879, 2.693, 13.63], [7.926, 4.335, 12.785], [0.667, 3.525, 14.851], [4.088, 0.99, 16.105], [5.722, 2.362, 15.919], [2.674, 6.928, 17.59], [4.148, 1.813, 11.974]]}, "notes_on_the_results": {"known_limit": "Where our DFT code holds a lanthanide's 4f shell in the core, it uses pslibrary's PAW files with an added f projector. That projector was set by agreement with VASP, so a repeat in VASP isn't wholly independent. "}, "run_times": ["melt and quench of 2 cells with the learned potential PET-MAD, 64 runs (164 atoms): 2,774 to 5,912 s each on 4 vCPUs (AMD EPYC, Intel Xeon).", "r²SCAN relaxation in our DFT code, 128 runs (164 atoms): 111 to 2,070 s each on 16 vCPUs (AMD EPYC, Intel Xeon).", "HSE06 single point in our DFT code, 4 runs (164 atoms): 469 to 1,177 s each on 16 vCPUs (AMD EPYC, Intel Xeon)."]}